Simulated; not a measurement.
{"material": "amorphous Si₂₅Sb₁₀As₇Se₅₈", "family": "infrared chalcogenide glasses", "design": {"base": "Se", "second": "Sb", "second_percent": 10, "third": "As", "third_percent": 7, "fourth": "Si", "fourth_percent": 25}, "nominal_atomic_percent": {"As": 7.0, "Sb": 10.0, "Se": 58.0, "Si": 25.0}, "method": "One cell of this glass, which learned potentials quenched from the melt and DFT then relaxed. One cell's values scatter about the glass's. The melts were cooled under a load, which was chosen to bring six trial glasses near their measured densities. So fast a quench leaves more disorder than a real glass has, and the composition may really crystallise or unmix. VASP then calculated the cells in r²SCAN+rVV10 at one k-point, without spin. A learned potential proposes how the ions follow a strain or a field, and directions in which it slides are pinned. That can leave one cell's modulus a fifth too high. The moduli are Voigt's averages, an upper bound. Neighbours are counted within 0.4 Å of the sum of their covalent radii but not across four-membered rings, and their means are over the atoms. The mean bond length averages each kind of bond's median. The formation energy is from the elements' crystals and molecules, with no correction. The electrons' responses are plain r²SCAN's. The spectrum is of independent electrons on a finer mesh, with the empty bands raised by HSE06's shift. Tauc's line is fitted where α is 100,000 to 400,000 per cm. The index is at 1550 nm, from that spectrum alone. The index leaves out the defects' absorption, below the Tauc gap or under 0.25 eV in r²SCAN. A nearly gapless cell's index can be a fifth from the others'.", "check_against_measurements": {"summary": "Against measurements on chalcogenide films and glasses, this method's mean error, and its root-mean-square error in a change, were: density 3% low and 4% (32 cases, and 1 with no value); Young's modulus 14% low and 20% (32 cases); index 7% high and 11% (18 cases); dielectric constant κ 4% high and 24% (8 cases, and 2 with no value); Tauc gap 22% low and 29% (27 cases). Over amorphous materials of all sorts, they were 1% high and 2% for 50 bond lengths, and 1% high and 13% for 53 coordination numbers. Between like materials the Tauc gap did no better than predicting no change. There were too few cases to judge dielectric constant κ. No formation energy or thermal conductivity was compared.", "properties": {"density": {"bar": "met", "least_change_taken_as_resolved": "10%"}, "Young's modulus": {"bar": "missed, with an error in a change of 20%, against a bar of 13% and 44% for predicting no change", "least_change_taken_as_resolved": "22%"}, "refractive index": {"bar": "missed, with an error in a change of 11%, against a bar of 3.5% and 22% for predicting no change", "least_change_taken_as_resolved": "13%"}, "mean bond length": {"bar": "missed, with an error in a change of 2.7% among films, against a bar of 2% and 22% for predicting no change", "least_change_taken_as_resolved": "4%"}, "mean coordination number": {"bar": "missed, with an error in a change of 13% (15% among films), against a bar of 10% and 69% for predicting no change", "least_change_taken_as_resolved": "17%"}}, "failed": {"Tauc gap, between like materials": "an error in a change of 29%, against a bar of 9% and 24% for predicting no change"}}, "atoms_in_the_cell": {"As": 7, "Sb": 11, "Se": 59, "Si": 25}, "density_g_per_cm3": 3.889, "mean_coordination": 2.667, "mean_bond_length_angstrom": 2.384, "formation_energy_ev_per_atom": -0.29, "static_dielectric_constant": 8.513, "refractive_index": 2.496, "tauc_gap_ev": 1.787, "electronic_dielectric_constant": 6.175, "hse06_gap_between_levels_at_gamma_ev": 0.708, "failures": ["It gave no elastic constants. They came out unstable, which this method's noise can cause."], "structure_from_the_learned_potential": {"cubic_cell_side_angstrom": 14.485, "positions_angstrom": {"As": [[9.624, 3.206, 11.579], [3.067, 9.652, 2.438], [5.499, 9.701, 2.315], [6.599, 7.876, 1.062], [3.36, 3.217, 11.662], [11.29, 1.006, 3.942], [4.437, 13.214, 2.134]], "Sb": [[4.93, 8.122, 13.461], [4.658, 11.869, 7.561], [6.102, 9.82, 4.891], [10.976, 4.626, 4.437], [13.919, 10.747, 1.203], [1.476, 4.764, 10.319], [6.801, 12.296, 1.321], [13.725, 9.551, 4.469], [4.463, 0.483, 0.094], [9.097, 2.423, 4.844], [12.688, 9.338, 7.143]], "Se": [[13.202, 2.555, 10.306], [0.899, 7.534, 4.613], [5.413, 10.666, 13.206], [7.769, 2.497, 2.525], [14.257, 4.201, 13.222], [10.906, 13.505, 5.285], [12.834, 11.642, 13.464], [3.179, 5.378, 8.456], [6.965, 0.029, 14.361], [13.674, 11.65, 7.922], [7.495, 12.995, 3.844], [4.287, 13.891, 5.963], [13.885, 4.179, 7.0], [11.744, 7.98, 3.632], [6.647, 5.262, 4.805], [10.322, 2.873, 7.959], [0.764, 1.493, 0.693], [7.286, 12.733, 10.844], [7.806, 5.121, 8.879], [2.84, 4.758, 5.346], [4.819, 0.709, 9.564], [2.029, 10.969, 5.493], [3.377, 13.673, 12.567], [8.163, 8.278, 4.298], [5.886, 5.549, 1.204], [5.305, 4.56, 11.263], [12.276, 0.702, 13.256], [8.924, 2.852, 13.933], [1.579, 8.697, 8.11], [9.46, 5.693, 2.237], [2.344, 6.932, 11.489], [3.377, 4.149, 13.887], [1.824, 10.399, 12.134], [7.755, 6.599, 12.342], [0.776, 1.745, 4.251], [2.016, 1.782, 8.077], [2.64, 8.111, 0.573], [5.527, 8.028, 9.749], [4.294, 2.544, 3.107], [10.356, 10.937, 2.524], [13.209, 0.746, 7.023], [11.317, 5.675, 13.46], [10.857, 14.095, 10.229], [13.784, 7.936, 13.566], [12.083, 3.305, 1.553], [11.632, 5.895, 9.65], [7.803, 1.873, 10.828], [10.417, 14.465, 1.944], [10.16, 9.18, 13.839], [8.0, 14.185, 7.767], [2.569, 12.266, 9.056], [8.958, 8.694, 9.335], [0.923, 12.734, 1.845], [1.265, 4.892, 2.168], [10.414, 10.421, 6.322], [5.661, 2.708, 6.796], [12.216, 9.516, 10.629], [4.461, 7.907, 5.798], [10.353, 6.316, 6.303]], "Si": [[0.444, 2.173, 6.454], [3.306, 11.599, 13.412], [12.598, 2.641, 8.111], [2.232, 3.423, 3.626], [10.139, 9.471, 4.275], [9.719, 12.912, 3.453], [10.712, 7.814, 10.495], [2.337, 8.722, 5.932], [1.385, 3.651, 0.261], [2.89, 11.728, 1.243], [4.878, 3.765, 4.967], [9.909, 7.282, 12.621], [4.128, 1.132, 7.436], [0.965, 9.446, 14.008], [10.003, 5.155, 8.211], [10.309, 4.297, 0.472], [11.388, 1.56, 11.32], [4.148, 6.269, 10.27], [8.615, 14.391, 9.971], [7.568, 7.067, 10.067], [13.332, 2.398, 14.312], [1.309, 10.94, 7.725], [12.231, 9.553, 12.916], [7.36, 4.691, 2.705], [6.186, 13.443, 8.971]]}}, "structure_relaxed_by_dft": {"cubic_cell_side_angstrom": 14.558, "positions_angstrom": {"As": [[9.658, 3.263, 11.551], [3.057, 9.746, 2.445], [5.505, 9.76, 2.371], [6.543, 7.874, 1.155], [3.365, 3.131, 11.725], [11.323, 1.091, 3.819], [4.617, 13.244, 2.102]], "Sb": [[4.951, 8.16, 13.578], [4.676, 11.991, 7.449], [6.249, 9.829, 4.92], [11.259, 4.193, 4.808], [14.109, 10.811, 1.279], [1.445, 4.73, 10.464], [6.962, 12.197, 1.332], [13.764, 9.516, 4.524], [4.833, 0.417, 0.022], [9.161, 2.411, 4.706], [12.734, 9.332, 7.217]], "Se": [[13.32, 2.43, 10.427], [0.93, 7.548, 4.635], [5.474, 10.692, 13.207], [7.694, 2.563, 2.277], [14.299, 4.259, 13.314], [11.045, 13.65, 5.234], [12.889, 11.695, 13.687], [3.082, 5.426, 8.555], [7.284, 14.33, 14.331], [13.741, 11.669, 7.944], [7.632, 12.909, 3.855], [4.314, 14.033, 5.892], [14.055, 4.28, 7.302], [11.834, 7.897, 3.728], [6.806, 5.207, 4.765], [10.394, 2.942, 8.309], [0.542, 1.554, 0.785], [7.26, 12.799, 10.805], [7.844, 5.258, 8.964], [2.941, 4.853, 5.364], [4.855, 0.68, 9.525], [2.024, 10.994, 5.486], [3.504, 13.73, 12.635], [8.261, 8.319, 4.176], [5.536, 5.715, 1.431], [5.288, 4.489, 11.305], [12.194, 0.791, 13.355], [8.87, 2.902, 13.87], [1.572, 8.731, 8.119], [9.228, 5.907, 1.859], [2.333, 6.902, 11.642], [3.36, 3.998, 13.986], [1.824, 10.475, 12.209], [7.737, 6.698, 12.476], [0.685, 1.97, 4.31], [2.063, 1.77, 8.079], [2.66, 8.171, 0.603], [5.482, 8.035, 9.873], [4.28, 2.582, 3.115], [10.578, 10.943, 2.577], [13.272, 0.872, 7.047], [11.306, 5.642, 13.398], [10.845, 14.155, 10.337], [13.865, 7.985, 13.76], [11.964, 3.449, 1.561], [11.716, 6.104, 9.678], [7.821, 1.912, 10.782], [10.453, 14.426, 1.843], [10.218, 9.155, 14.037], [8.082, 14.244, 7.747], [2.616, 12.318, 9.006], [8.941, 8.832, 9.5], [1.046, 12.863, 1.772], [1.343, 4.979, 2.139], [10.497, 10.43, 6.353], [5.718, 2.765, 6.796], [12.275, 9.579, 10.832], [4.506, 7.955, 5.836], [10.288, 6.139, 6.27]], "Si": [[0.444, 2.298, 6.542], [3.385, 11.645, 13.446], [12.673, 2.71, 8.256], [2.254, 3.534, 3.664], [10.271, 9.46, 4.295], [9.874, 12.939, 3.436], [10.721, 7.925, 10.611], [2.382, 8.759, 5.939], [1.317, 3.642, 0.286], [2.992, 11.809, 1.194], [4.966, 3.823, 4.938], [9.924, 7.315, 12.722], [4.179, 1.187, 7.407], [0.996, 9.505, 14.091], [10.076, 5.232, 8.294], [10.178, 4.387, 0.405], [11.399, 1.59, 11.363], [4.119, 6.247, 10.373], [8.625, 14.481, 9.987], [7.568, 7.155, 10.183], [13.217, 2.52, 14.422], [1.314, 10.974, 7.721], [12.285, 9.588, 13.125], [7.341, 4.741, 2.545], [6.239, 13.515, 8.894]]}}, "run_times": ["melt and quench on a learned NEP in LAMMPS, and an anneal on PET-MAD-S 1.6, 6 runs (96 to 102 atoms): 1,076 to 1,163 s each on 4 vCPUs (AMD EPYC).", "r²SCAN+rVV10 relaxation in VASP, 6 runs (96 to 102 atoms): 604 to 1,930 s each on 16 vCPUs (AMD EPYC, Intel Xeon).", "r²SCAN response to a field in VASP, 3 runs (96 to 102 atoms): 888 to 1,573 s each on 16 vCPUs (Intel Xeon).", "r²SCAN+rVV10 force constants in VASP, 3 runs (96 to 102 atoms): 414 to 614 s each on 16 vCPUs (AMD EPYC, Intel Xeon).", "r²SCAN+rVV10 elastic constants in VASP, 5 runs (96 to 102 atoms): 804 to 1,635 s each on 16 vCPUs (AMD EPYC, Intel Xeon).", "HSE06 levels in VASP, 4 runs (96 to 102 atoms): 127 to 1,504 s each on 16 vCPUs (AMD EPYC, Intel Xeon).", "r²SCAN optical spectrum in VASP, 4 runs (96 to 102 atoms): 371 to 811 s each on 16 vCPUs (AMD EPYC, Intel Xeon).", "r²SCAN response to a field in VASP, with no result: 125 s on 16 vCPUs (Intel Xeon).", "r²SCAN+rVV10 elastic constants in VASP, with no result: 844 s on 16 vCPUs (Intel Xeon)."]}